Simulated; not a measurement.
{"formula": "Pb4VO5(BO3)", "space_group": "P2_1/c", "property": "refractive index and optical absorption", "method": {"name": "r²SCAN by independent particles, moved to HSE06's gap, without excitons, local fields, phonons or spin–orbit coupling", "program": "dft", "known_error": "In our tests on 54 crystals with direct gaps over 1.2 eV, it missed the refractive index measured below the gap by 3% on average, while Abbe numbers were about a quarter too high, and absorption near the edge was often only half the measured."}, "notes": ["If p, d or f levels of Pb form a band edge, spin–orbit coupling mixes them, which can brighten a weak or forbidden transition, though not one that parity forbids, and can shrink the spread between polarisations.", "The onsets share the error of HSE06's gap. In our tests on 25 oxides of early transition metals to which it gave 2 to 4 eV, HSE06 missed the measured gap, mostly an edge of absorption, by 0.4 eV on average, and was usually too wide.", "Coordinates of k are in the reciprocal axes of the conventional cell.", "The remaining notes are on the crystal's structure and ground state.", "In our tests on thirteen oxides of pentavalent V, the gap in r²SCAN was from 13% narrower than the measured one to 30% wider, and more often wider.", "With spin–orbit coupling a gap in r²SCAN is usually too narrow, so it needn't be nearer the real one than the gap without."], "caution": "Some of these results are doubtful; see the notes after them.", "values": {"refractive_index_at_long_wavelengths": 2.19, "electronic_permittivity": 4.79, "refractive_index_at_589_nm": 2.27, "refractive_index_at_589_nm_by_polarisation": {"perpendicular to the ab plane": 2.24, "along b": 2.28, "along a": 2.29}, "birefringence_at_long_wavelengths": 0.044, "birefringence_at_589_nm": 0.056, "abbe_number": 20, "onset_of_direct_absorption_at_1_per_μm_eV": 4.1, "onset_above_band_gap_eV": 0.1, "onset_of_direct_absorption_at_10_per_μm_eV": 4.21, "direct_absorption_at_589_nm_per_μm": 0, "efficiency_of_an_ideal_solar_cell_0.5_μm_thick_by_direct_absorption_percent": 0.0}, "structure": {"cell": {"a": 10.442, "b": 7.143, "c": 12.964, "beta": 113.03}, "sites": [["Pb", "4e", 0.0433, 0.1908, 0.4229], ["Pb", "4e", 0.2555, 0.0103, 0.798], ["Pb", "4e", 0.2639, 0.5142, 0.7685], ["Pb", "4e", 0.3558, 0.7297, 0.0669], ["V", "4e", 0.3965, 0.2453, 0.1003], ["B", "4e", 0.037, 0.7378, 0.3584], ["O", "4e", 0.0251, 0.1285, 0.5982], ["O", "4e", 0.036, 0.0952, 0.2106], ["O", "4e", 0.1783, 0.7496, 0.8831], ["O", "4e", 0.2045, 0.7122, 0.1653], ["O", "4e", 0.2834, 0.0612, 0.0856], ["O", "4e", 0.3145, 0.0995, 0.4943], ["O", "4e", 0.429, 0.1406, 0.7229], ["O", "4e", 0.4492, 0.6707, 0.4046]], "relaxed_in": "r²SCAN", "starting_structure": "a calculated one from the Materials Project"}, "ground_state": {"method": "r²SCAN", "program": "dft", "energy_above_hull_meV_per_atom": 0, "magnetic_order": "none"}, "notes_on_the_results": {"notes": ["Every transition is moved up by 0.86 eV, which makes the least direct gap 4.04 eV, as in HSE06. The band gap in HSE06 is 3.99 eV, and without phonons nothing is absorbed between the two.", "The transition across r²SCAN's least direct gap, at a point near k = (0.5, 0.23, 0), is weak: its Kane energy 2|p|²/m is 0.08 eV, as a mean over polarisations. The first transition at that point whose mean Kane energy is 1 eV or more lies 0.81 eV higher.", "Some polarisation reaches 1 per μm at 4.08 eV, and at 4.17 eV all of them do, a spread of 0.10 eV. The first polarisation lies at 10° from a and the last at 37° from c, 66° apart.", "Up to 11 eV, the mean ε₂, smoothed by 0.1 eV, has a peak of 7.3 at 7.3 eV.", "Spin–orbit coupling, which is left out, narrows the least direct gap by 0.16 eV, and may move the onsets by as much.", "The remaining notes are on the crystal's structure and ground state.", "The ground state's band edges weren't searched for again with spin–orbit coupling, so its gap with that may be too wide."]}, "run_times": {"this_property": ["HSE06 single point with band energies (56 atoms, 9 k-points, bands at 9 k-points): 2.0 min on 32 vCPUs (Intel Xeon).", "r²SCAN single point with independent-particle optics (56 atoms, 24 k-points, 12-point k-mesh for the optics, 442 bands, k·p interpolation between the k-points): 70 s on 16 vCPUs (AMD EPYC).", "r²SCAN single point with independent-particle optics (56 atoms, 24 k-points, 1 k-point for the optics, 111 empty bands): 88 s on 16 vCPUs (Intel Xeon).", "Together these used 1.8 vCPU-hours."]}}